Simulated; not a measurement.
{"fragment": "Al(N(CH3)2)2(Me-amd)", "formula": "AlC8H21N4", "abbreviations": {"Me-amd": "N,N'-dimethylacetamidinate, C4H9N2"}, "face": "RuAl(100)", "about": "Part of a network of reactions for the thermal atomic layer deposition of RuAl on itself. The slab was cut from the crystal at rev-vdW-DF2's lattice (a = 2.993 Å), and is 8.8 Å thick, with its lowest 57% of atoms held and Al outermost. In rev-vdW-DF2 it had the lowest surface energy of 8 endings of 5 low-index faces that aren't polar, each in its smallest cell, at chemical potentials midway between those of the film's equilibria with its two neighbouring solids. In rev-vdW-DF2's tests of this slab with Cl, CO and an adatom, a finer k-mesh than the energies' moved an energy of adsorption by up to 0.02 eV (0.9%), a wider cell (where the site was the same) by 0.02 eV (0.9%), and more held layers by 0.02 eV (1.2%), where the percentages are of those energies' mean size.", "method": "Plane-wave PAW DFT. rev-vdW-DF2 made the structures and vibrations, from starts that learned potentials proposed, and r²SCAN+rVV10, optB88-vdW and RPBE are single points on those structures. optB88-vdW is close kin to rev-vdW-DF2, so their agreement shows little, and RPBE has no dispersion, so it binds large fragments too weakly. A star marks what is adsorbed. Each fragment is alone in its cell on a clean face, where a film that grows is crowded and rough. Energies are electronic, with no zero-point energy unless they say so. The slab is Al72Ru54, with its lowest 72 atoms held, in a cell of 1.61 nm² by 27.5 Å, with a dipole correction. Its k-mesh is 2×2 shifted for structures and 3×3 for energies, which are extrapolated from a Gaussian smearing of 0.2 eV. Each energy had a search for lower electronic states. rev-vdW-DF2's also tested for a magnet, and the other methods have spin only where it found one. Free molecules and solids were relaxed in rev-vdW-DF2 too, in cells and meshes of their own, and each method has one cutoff for them and the slab. Atoms count as bonded within 1.22 times the sum of their covalent radii plus 0.1 Å, and hollows of different stacking aren't told apart. Wavenumbers are with the slab held still, so by the reduced mass the stretch of a bond to one of its atoms is too low, by up to about half where that atom is much the lighter.", "search": "The learned potential PET-MAD relaxed 112 starts, which were made by docking it at random sites. It then tried 96 changes to the lowest. Another learned potential relaxed 144 more starts. DFT relaxed 4 of the proposed structures.", "known_errors": ["Against 9 binding energies of H, O and small molecules on Ru, Rh and Ir, derived from measurements, the mean absolute error was 0.33 eV (29% of the mean size) in rev-vdW-DF2, 0.49 (43%) in r²SCAN+rVV10, 0.33 (29%) in optB88-vdW and 0.29 (25%) in RPBE. In rev-vdW-DF2, all of them were too strong. RPBE's error is mostly that of NH₃ and two alkanes, which it binds too weakly or not at all. In rev-vdW-DF2, 7 differences between them of over 0.2 eV (0.61 on average) were 25% off, and 100% had the right sign. So rev-vdW-DF2 missed our pass mark (0.2 eV and 25%, with differences under 50% off and 85% right in sign). Trends between faces are barely tested. No measured case had a halogen, a precursor or a large ligand, or was on Mo or a compound.", "In all 26 whole reactions that were checked against tabulated enthalpies (of metal halides, carbonyls and RuO₄), all four methods put the way from the gaseous precursor to the film too far uphill, by a mean 1.6 to 1.9 eV a molecule (47% to 57% of the mean size). Their spread doesn't show this error, and how it's shared among the steps is unknown.", "A random 75 early fragments were searched again, about three times as hard and from another seed. In rev-vdW-DF2 that found a state over 0.1 eV lower (3% of a mean formation energy) in 6 of them, by at most 0.8 eV. The larger ones among them had had about 50 to 65 starts on PET-MAD, where later ones have 112."], "first_starts_that_became_something_else_on_PET-MAD": {"Al(N(CH3)2)(Me-amd)* + N(CH3)2*": 1}, "adsorption_energy_eV": {"reaction": "Al(N(CH3)2)2(Me-amd)(g) → Al(N(CH3)2)2(Me-amd)*", "rev-vdW-DF2": -2.89, "r²SCAN+rVV10": -3.02, "optB88-vdW": -3.0, "RPBE": -0.66, "range": "2.36 eV, 99% of their mean size (0.13 eV without RPBE)", "signs": "agree"}, "formation_energy_eV": {"reaction": "Al(solid) + 8 CH4(g) + 4 NH3(g) → Al(N(CH3)2)2(Me-amd)* + 11.5 H2(g)", "rev-vdW-DF2": 3.82, "r²SCAN+rVV10": 4.75, "optB88-vdW": 3.3, "RPBE": 8.07, "range": "4.77 eV, 96% of their mean size (1.45 eV without RPBE)", "signs": "agree"}, "desorption": {"about": "Whole, by detailed balance with an ideal gas, assuming that every collision sticks with no barrier, on 15 sites a nm². It may react sooner. The adsorbate's atoms vibrate harmonically on a rigid slab, with imaginary modes and those under 50 cm⁻¹ raised to that, which understates the entropy of what is loosely bound.", "°C": [200, 300, 400], "rev-vdW-DF2_zero_point_change_on_adsorbing_eV": 0.13, "free_energy_of_adsorption_at_10_Pa_eV": {"rev-vdW-DF2": [-0.92, -0.52, -0.13], "r²SCAN+rVV10": [-1.05, -0.65, -0.26], "optB88-vdW": [-1.03, -0.64, -0.24]}, "log10_rate_constant_per_s": {"rev-vdW-DF2": [-6.0, -0.9, 2.7], "r²SCAN+rVV10": [-7.4, -2.0, 1.8], "optB88-vdW": [-7.3, -1.9, 1.9], "range": [1.4, 1.1, 0.9]}, "unbound_at_this_structure_or_too_weakly_bound_for_a_rate_in": ["RPBE"]}, "in_rev-vdW-DF2": {"bonded": "Al to 4 Al and 1 Ru; N to 1 Al (×3)", "bonds_to_the_slab_Å": {"Al1–Ru(s)": [2.53], "Al1–Al(s)": [2.64, 2.65, 3.02, 3.14], "N6–Al(s)": [2.03], "N15–Al(s)": [2.06], "N30–Al(s)": [2.08]}, "own_bonds_Å": {"Al1–N6": 2.0, "C2–N6": 1.47, "N6–C7": 1.47, "Al1–N15": 2.0, "C11–N15": 1.47, "N15–C16": 1.47, "Al1–N24": 1.92, "C20–N24": 1.47, "N24–C25": 1.34, "C25–C26": 1.51, "C25–N30": 1.33, "N30–C31": 1.47}, "bader_charge_e": -0.65, "bader_charges_e": {"Al1": 2.2, "C2": 0.31, "N6": -1.47, "C7": 0.29, "C11": 0.3, "N15": -1.46, "C16": 0.31, "C20": 0.34, "N24": -1.35, "C25": 1.02, "C26": 0.01, "N30": -1.31, "C31": 0.3}, "work_function_eV": {"clean": 3.39, "with_it": 2.46}, "d_band_centre_of_the_bonded_atoms_when_clean_eV": -1.23, "largest_move_of_a_slab_atom_Å": 0.61, "wavenumbers_cm-1": "53 66 85 93 109 138 152 166 174 191 200 202 205 209 226 230 238 252 257 263 284 293 310 324 341 365 374 388 425 429 451 468 506 515 538 574 637 828 896 904 975 1005 1018 1024 1026 1069 1075 1076 1090 1091 1100 1101 1126 1126 1133 1145 1195 1204 1345 1372 1374 1376 1379 1395 1403 1408 1409 1412 1415 1423 1424 1429 1432 1436 1442 1449 1453 1459 1462 1470 1525 2819 2845 2851 2865 2871 2896 2908 2910 2914 2924 2943 2949 2959 2978 2979 2985 3008 3021 3021 3031 3054", "poses_and_their_eV_above_it_on_the_structures_mesh": [["Al to 4 Al and 1 Ru; N to 1 Al (×3); C to 1 Al; N to 2 Al", -0.03], ["Al to 4 Al and 1 Ru; N to 1 Al (×3)", 0.0], ["N to 1 Al (×3); C to 1 Al", 0.09], ["Al to 4 Al and 1 Ru; N to 1 Al (×4)", 0.37]], "structure_Å": "Al1 0.00 0.00 1.86; C2 -2.80 -0.74 2.92; H3 -2.51 -0.91 3.97; H4 -3.85 -0.39 2.91; H5 -2.76 -1.69 2.38; N6 -1.94 0.26 2.27; C7 -2.21 1.55 2.94; H8 -1.97 1.50 4.02; H9 -1.63 2.36 2.48; H10 -3.29 1.81 2.84; C11 1.85 -2.09 2.76; H12 2.53 -1.30 2.40; H13 1.87 -2.10 3.86; H14 2.27 -3.06 2.42; N15 0.48 -1.90 2.24; C16 -0.36 -2.90 2.92; H17 0.10 -3.91 2.81; H18 -1.36 -2.95 2.47; H19 -0.47 -2.69 4.00; C20 0.87 0.23 4.61; H21 0.40 0.81 5.43; H22 1.90 -0.02 4.92; H23 0.31 -0.71 4.53; N24 0.80 0.94 3.33; C25 1.03 2.26 3.36; C26 1.74 2.84 4.57; H27 2.40 2.09 5.02; H28 1.02 3.16 5.35; H29 2.34 3.71 4.29; N30 0.66 3.06 2.36; C31 0.66 4.49 2.71; H32 0.00 5.01 2.01; H33 0.28 4.66 3.73; H34 1.66 4.96 2.62; Ru(s) 0.27 0.32 -0.64; Al(s) -2.05 0.32 0.24; Al(s) 2.55 0.30 0.05; Al(s) 0.37 -2.02 0.19; Al(s) 0.36 2.59 0.36"}, "run_times": ["a search for a fragment's poses with the learned potential PET-MAD (160 atoms): 1,220 s on 16 vCPUs (AMD EPYC).", "relaxations with a learned potential, and not DFT (160 atoms): 33 s on one shared H100.", "rev-vdW-DF2 relaxation of a slab, 5 runs (126 to 160 atoms): 84 to 557 s each on 16 vCPUs (AMD EPYC, Intel Xeon).", "rev-vdW-DF2 single point on a slab, with a search for lower electronic states, 4 runs (126 to 160 atoms): 52 to 442 s each on 16 vCPUs (AMD EPYC).", "r²SCAN+rVV10 single point on a slab, with a search for lower electronic states, 2 runs (126 to 160 atoms): 296 to 325 s each on 16 vCPUs (AMD EPYC).", "optB88-vdW single point on a slab, with a search for lower electronic states, 2 runs (126 to 160 atoms): 91 to 146 s each on 16 vCPUs (AMD EPYC, Intel Xeon).", "RPBE single point on a slab, with a search for lower electronic states, 2 runs (126 to 160 atoms): 63 to 91 s each on 16 vCPUs (AMD EPYC, Intel Xeon).", "rev-vdW-DF2 force constants of an adsorbate by finite differences in the DFT code, 6 runs (160 atoms): 791 to 1,084 s each on 16 vCPUs (AMD EPYC, Intel Xeon)."]}